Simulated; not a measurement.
{"formula": "CuSn(PO4)2", "space_group": "P2_1/m", "property": "band gap and magnetic moments under pressure", "method": {"name": "r²SCAN, from cells of slightly less and more volume with the shape and atoms relaxed, at 0 K", "program": "dft", "known_error": "In our tests of r²SCAN on nine mostly stiff crystals without moments, the gap's dE/d ln V was on average 1.0 eV from the measured one and its dE/dP 7 meV per GPa, though a soft crystal's error per GPa can be many times that, and those tests say nothing of a magnet's slopes."}, "notes": ["The slopes leave out spin–orbit coupling, which can change them.", "The remaining notes are on the crystal's structure and ground state.", "r²SCAN can choose the wrong magnetic order, or give one to a crystal that really has none."], "caution": "Some of these results are doubtful; see the notes after them.", "values": {"gap_slope_with_pressure_meV_per_GPa": null, "gap_slope_with_log_volume_eV": null, "least_direct_gap_slope_with_log_volume_eV": null, "log_moment_slope_with_log_volume": 0.08, "hydrostatic_bulk_modulus_GPa": 35.3}, "structure": {"cell": {"a": 4.905, "b": 5.986, "c": 9.867, "beta": 92.96}, "sites": [["Cu", "2e", 0.1236, 0.25, 0.2072], ["Sn", "2e", 0.4368, 0.25, 0.7162], ["P", "2e", 0.6157, 0.25, 0.4052], ["P", "2e", 0.8953, 0.25, 0.9063], ["O", "2e", 0.1964, 0.25, 0.875], ["O", "2e", 0.3086, 0.25, 0.3791], ["O", "2e", 0.6826, 0.25, 0.5595], ["O", "2e", 0.8667, 0.25, 0.0572], ["O", "4f", 0.2676, 0.5548, 0.1673], ["O", "4f", 0.2481, 0.5428, 0.6585]], "relaxed_in": "r²SCAN", "starting_structure": "a calculated one from the Materials Project"}, "ground_state": {"method": "r²SCAN", "program": "dft", "energy_above_hull_meV_per_atom": 30, "band_gap_eV": 1.74, "band_gap_with_spin_orbit_eV": 1.72, "magnetic_order": "antiferromagnetic"}, "notes_on_the_results": {"notes": ["With 2% less and more volume (steps of 0.02 in ln V), and the shape and atoms relaxed, in the same magnetic order, the pressure changes by +0.76 and −0.66 GPa, which is a bulk modulus of 35.3 GPa. Each 1% of volume changes a by 0.33%, b by 0.27% and c by 0.41%, and the angles too.", "The r²SCAN gap changes by −91 meV when squeezed and by +54 meV when stretched. Those make no single slope. The squeezed side alone gives a dE/d ln V of 4.55 eV and the stretched side 2.72, and neither counts as a result.", "The least direct gap changes by −79 meV when squeezed and by +48 meV when stretched. Those make no single slope. The squeezed side alone gives a dE/d ln V of 3.95 eV and the stretched side 2.41, and neither counts as a result.", "The integral of the spin density's size, which is 0.09 μB per atom, changes by −0.14% when squeezed and by +0.19% when stretched, so d ln m/d ln V is 0.08.", "The remaining notes are on the crystal's structure and ground state.", "Without a U, the gap in r²SCAN of a compound with moments on an open d shell can be several times too narrow."]}, "run_times": {"this_property": ["r²SCAN relaxation in a fixed cell, 9 runs (48 atoms, 64 k-points, spin-polarised): from 1.8 min (3 steps) to 2.9 min (8 steps) on 16 vCPUs (AMD EPYC), summing to 20 min.", "r²SCAN single point with band energies, 3 runs (48 atoms, 64 k-points, spin-polarised): from 67 s to 95 s (both of those: bands at 43 k-points) on 16 vCPUs (AMD EPYC), summing to 3.9 min.", "Together these used 6.4 vCPU-hours."]}}